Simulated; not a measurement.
{"formula": "Mg4Pd5Au4", "space_group": "I4/m", "property": "Mössbauer parameters", "of": {"nucleus": "197Au"}, "method": {"name": "r²SCAN", "program": "dft", "known_error": "Those of linear gold(I) were 11 to 38% too small, and those of square-planar gold(III) up to 1.9 mm/s off, most of all where the measured one is near zero."}, "notes": ["Spin–orbit coupling is left out, which can move the gradients at and beside Au. In our tests it moved some heavy elements' by next to nothing, and Bi's in Bi₂Se₃ by over half."], "values": {"sites": {"Au": {"isomer_shift_mm_per_s": null, "quadrupole_splitting_mm_per_s": 1.12, "Vzz_1e21_V_per_m2": 9.97, "asymmetry": 0.63, "Vzz_axis": "at right angles to c"}}}, "structure": {"cell": {"a": 10.175, "c": 4.057}, "sites": [["Mg", "8h", 0.1353, 0.2242, 0], ["Pd", "2a", 0, 0, 0], ["Pd", "8h", 0.3111, 0.4484, 0], ["Au", "8h", 0.0904, 0.619, 0]], "relaxed_in": "r²SCAN", "starting_structure": "a calculated one from the Alexandria database"}, "ground_state": {"method": "r²SCAN", "program": "dft", "energy_above_hull_meV_per_atom": 56, "magnetic_order": "none"}, "notes_on_the_results": {"notes": ["The parameters are for atoms at rest. Velocities are for the γ ray of 77.3 keV. The splitting has the sign of eQVzz, for the ground level's tabulated quadrupole moment Q of +547 mb (Stone, IAEA, INDC(NDS)-0833, 2021).", "At Au the isomer shift comes out as +2.24 mm/s.", "By Löwdin's projections in the DFT code, Au's d orbitals hold 9.80 electrons, and dxy + dx²−y² − (dxz + dyz)/2 − dz² is 0.00, with z along the axis of Vzz. These counts move charge from anions to cations, so they compare only between sites with like neighbours, and to about 0.03 electron. A positive imbalance makes Vzz more positive, but uneven p orbitals, which aren't counted, often outweigh it.", "The isomer shift is against a source in Pt, from the density at the nucleus by a straight line that is fitted to the measured shifts of 12 sites. It misses those by nearly a fifth of their range, so the shift isn't given as a value."]}, "run_times": {"this_property": ["r²SCAN single point with electric field gradients (13 atoms, 1,029 k-points): 1.8 min on 4 vCPUs (Intel Xeon).", "r²SCAN single point with electric field gradients on a coarser k-mesh as a check (13 atoms, 648 k-points): 29 s on 4 vCPUs (AMD EPYC).", "r²SCAN single point (13 atoms, 648 k-points): 18 s on 16 vCPUs (Intel Xeon).", "Together these used 14 vCPU-minutes."]}}